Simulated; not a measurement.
{"formula": "CsTaB2O6", "space_group": "Pmn2_1", "property": "Bader charges", "method": {"name": "r²SCAN, with Bader's analysis of the density", "program": "our DFT code", "known_error": "In our tests on over 100 crystals, our DFT code's and VASP's mean charges of an element differed by 0.01 e in the median, and by about 0.3 e at most, in perchlorates, where our DFT code's match a calculation with all the electrons."}, "notes": ["Sites are numbered by element in the order of the structure's list, and are given only where an element's atoms differ by 0.05 e or more.", "A Bader charge is not an oxidation state: in a salt it's usually smaller, and in an alloy it also counts how the atoms share the space.", "Our own script averages the atoms' charges, and gives any maximum of the density on a bond between two like atoms of a non-metal or metalloid to those atoms.", "The values leave out spin–orbit coupling.", "The remaining notes are on the crystal's structure and ground state.", "In a wide-gap oxide of Ti, V, Nb, Ta, Mo or W, the gap in r²SCAN is typically 0 to 15% below the measured edge of absorption, by our tests."], "values": {"mean_charges_e": {"Cs": 0.91, "Ta": 3.11, "B": 2.42, "O": -1.48}, "charges_of_unlike_sites_e": {"O1": -1.23, "O2": -1.65, "O3": -1.51, "O4": -1.49}, "mean_basin_volumes_Å3": {"Cs": 34.3, "Ta": 9.0, "B": 1.8, "O": 16.6}}, "structure": {"cell": {"a": 7.606, "b": 3.91, "c": 9.834}, "sites": [["Cs", "2a", 0, -0.0164, 0], ["Ta", "2a", 0, 0.5592, 0.3852], ["B", "4b", 0.1626, 0.4938, 0.6741], ["O", "2a", 0, 0.0382, 0.3827], ["O", "2a", 0, 0.4806, 0.7402], ["O", "4b", 0.1756, 0.5334, 0.5378], ["O", "4b", 0.1914, 0.5368, 0.2517]], "relaxed_in": "r²SCAN", "starting_structure": "a measured one from the Crystallography Open Database"}, "ground_state": {"method": "r²SCAN", "program": "our DFT code", "energy_above_hull_meV_per_atom": 0, "magnetic_order": "none"}, "run_times": {"this_property": ["Our DFT code, r²SCAN single point with Bader charges (20 atoms, 144 k-points): 62 s on 4 vCPUs (AMD EPYC)."]}}